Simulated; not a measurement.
{"formula": "Sc3GaTe6", "space_group": "Cmc2_1", "property": "point defect", "of": {"defect": "Ga on Te's site", "site": ["Te", "4a", 0, 0.462, 0.7975]}, "method": {"name": "DD-RSH-CAM supercell at one k-point, with the atoms held where r²SCAN+rVV10 left them after a search in PBEsol, and corrected for its size", "program": "VASP 6.6.1, with our DFT code for the band gap and the permittivities, and pydefect 0.10.1 for the correction", "known_error": "This sort of defect wasn't checked systematically, but donors' levels deeper than 0.1 eV were 0.4 eV from measured ones on average, and anion vacancies' 0.2 eV."}, "notes": ["Charges from +3 to −3 were calculated, in a supercell of 60 atoms whose images lie 11.5 Å apart. There, at one mean-value k-point, away from Γ, VASP relaxed 20 defect structures with PBEsol, and then, with r²SCAN+rVV10, the best at each charge that the defect held. A relaxation stops, often at its first step in the second functional, once it is predicted to gain under 4 meV more in the first or 8 meV in the second, and that gain is counted. One that runs out of steps may have up to 50 meV left. The size correction (after Kumagai and Oba) uses a static permittivity of 18 to 20 by axis. Of three sites it is on the one that is lowest at a charge of −3, by 0.09 and 0.45 eV in PBEsol. Its other charges were started only there, and on another site its levels may differ. Of the four sites that Te has, only three were calculated.", "The remaining notes are on the crystal's structure and ground state.", "Without spin–orbit coupling, a narrow gap in r²SCAN+rVV10 of a compound of Sb, Te, Hg or Tl can be too wide as well as too narrow."], "caution": "Some of these results are doubtful; see the notes after them.", "structure": {"cell": {"a": 11.577, "b": 14.314, "c": 6.951}, "sites": [["Sc", "4a", 0, 0.0924, 0], ["Sc", "8b", 0.1815, 0.4036, 0.11], ["Ga", "4a", 0, 0.2938, 0.6392], ["Te", "4a", 0, 0.2793, 0.267], ["Te", "4a", 0, 0.462, 0.7975], ["Te", "8b", 0.1648, 0.039, 0.3017], ["Te", "8b", 0.1721, 0.225, 0.8374]], "relaxed_in": "r²SCAN+rVV10", "starting_structure": "a calculated one from the Alexandria database"}, "values": {"host_band_gap_eV": 1.05, "stable_charges": [3, 1, 0, -1], "further_charges_may_be_stable": true, "transition_levels": [{"charges": "+3/+1", "above_valence_band_eV": 0.24, "below_conduction_band_eV": 0.81}, {"charges": "+1/0", "above_valence_band_eV": 0.89, "below_conduction_band_eV": 0.16}, {"charges": "0/-1", "above_valence_band_eV": 0.94, "below_conduction_band_eV": 0.11}]}, "ground_state": {"method": "r²SCAN+rVV10", "program": "our DFT code", "energy_above_hull_meV_per_atom": 108, "magnetic_order": "none"}, "notes_on_the_results": {"notes": ["VASP then ran DD-RSH-CAM on five of the defect's structures and on the perfect cell, with the atoms held. Those are the states that were stable in r²SCAN or might become so, and the hybrid hasn't tested any other charge. The valence-band top is the perfect cell's highest level, moved by r²SCAN's step from its k-point to the true top, and the gap of 1.1 eV is DD-RSH-CAM's by our DFT code. These values leave out spin–orbit coupling, which narrows the ground state's gap by 0.07 eV. DD-RSH-CAM's share of exact exchange falls from 100% at short range to 8% at long range, which is the inverse of the crystal's electronic permittivity, and is half way between at 0.4 Å.", "As the Fermi level rises through the gap, the defect's charge seems to go from +3 to +1, then 0, then −1. (+3/+1) lies 0.24 eV above the valence-band top and 0.81 eV below the conduction-band bottom. It takes more than one electron at once, but there the charge +2 lies 0.10 eV higher, so near that a negative U isn't shown. (+1/0) lies 0.89 eV above the valence-band top and 0.16 eV below the conduction-band bottom. (0/−1) lies 0.94 eV above the valence-band top and 0.11 eV below the conduction-band bottom.", "Counting from the valence-band top, the study from r²SCAN+rVV10's energies, in HSE06's gap of 1.1 eV, has (+3/+1) at 0.15 eV; (+1/0) at 0.78 eV; (0/−1) at 0.84 eV. That puts (+3/+1) 0.90 eV, (+1/0) 0.27 eV and (0/−1) 0.21 eV below HSE06's conduction-band bottom.", "At a charge of −1, it has 1 Ga at 2.60 Å, 1 Te at 2.85 Å and 4 Sc at 2.92 to 3.27 Å, where Te had 1 Ga at 2.65 Å and 4 Sc at 3.13 Å, and lies 0.5 Å off the site. At a charge of 0, with one unpaired electron and 65% of the atoms' spin on one Ga and three Sc, it has 1 Ga at 2.53 Å, 1 Te at 2.86 Å and 3 Sc at 2.95 to 3.53 Å, where Te had 1 Ga at 2.65 Å and 4 Sc at 3.13 Å, and lies 0.4 Å off the site, and one Te atom has moved 0.8 Å towards the defect's site. At a charge of +1, it has 1 Ga at 2.48 Å, 2 Sc at 2.84 to 3.33 Å and 1 Te at 2.86 Å, where Te had 1 Ga at 2.65 Å and 4 Sc at 3.13 Å, and lies 0.5 Å off the site, and one Te atom has moved 1.0 Å towards the defect's site. At a charge of +3, it has 1 Ga at 2.61 Å, 3 Te at 2.80 to 3.08 Å and 3 Sc at 3.28 to 3.59 Å, where Te had 1 Ga at 2.65 Å and 4 Sc at 3.13 Å, and lies 0.5 Å off the site.", "That near the valence-band top, and at so high a charge, (+3/+1) may not lie in the gap at all, given the error of the correction for the cell's size.", "No charge more positive than +3 was calculated, though it may reach one, so a level may be missing. Only the nearest neighbours are listed, so longer bonds may be left out.", "The study in r²SCAN has these doubts, which the hybrid hasn't tested. A separate search, for the crystal's doping limits, found this defect lower, with a formation energy at the valence-band top of 1.00 eV at a charge of +3, though perhaps on another site. So a stable charge or a level may be missing or wrong here.", "The charge 0 is stable by only 0.02 eV, which is within this method's error, so it may not be stable at all. The level (0/−1) lies so near the conduction-band bottom that the charge −1 may not be stable."]}, "run_times": {"this_property": ["Our DFT code, r²SCAN DFPT permittivity and Born charges with their ground state (20 atoms, 64 k-points, 240-point k-mesh for the field's response in a reduced basis): 16 min on 16 vCPUs (AMD EPYC).", "Our DFT code, RPA@r²SCAN dielectric matrix at one q-point with its ground state (20 atoms, 2 k-points, 2,402 empty bands, 100 eV screening cutoff): 79 s on 16 vCPUs (AMD EPYC).", "Our DFT code, DD-RSH-CAM single point (20 atoms, 36 k-points): 2.6 min on 32 vCPUs (AMD EPYC).", "Our DFT code, DD-RSH-CAM's screened stand-in single point with band energies (20 atoms, 36 k-points, bands at 3 k-points): 6.7 min on 32 vCPUs (AMD EPYC).", "Our DFT code, r²SCAN single point, 2 runs (20 atoms): 39 s (16 k-points) and 1.7 min (64 k-points) on 4 vCPUs (Intel Xeon).", "Our DFT code, r²SCAN single point with band energies, 2 runs (20 atoms, 48 k-points): 62 s (bands at 20 k-points) and 2.0 min (bands at 67 k-points) on 16 vCPUs (AMD EPYC).", "Our DFT code, r²SCAN single point with band energies, 2 runs (20 atoms): 1.7 min (54 k-points, bands at 4 k-points) and 2.2 min (48 k-points, bands at 7 k-points) on 4 vCPUs (Intel Xeon).", "Our DFT code, HSE06 single point with band energies (20 atoms, 36 k-points, bands at 3 k-points): 5.1 min on 32 vCPUs (Intel Xeon).", "Our DFT code, r²SCAN DFPT Γ-point phonons, permittivity and Born charges with their ground state (20 atoms, 64 k-points, 240-point k-mesh for the field's response in a reduced basis): 1.9 h on 16 vCPUs (AMD EPYC).", "pydefect, finite-size charge corrections, 25 runs: 2 to 3 s each on 4 vCPUs (AMD EPYC), summing to 61 s.", "Its runs, timed or not, include those on the perfect crystal, and the semilocal search for the defect's structures."]}}